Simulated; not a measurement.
{"formula": "PrO", "space_group": "Fm-3m", "property": "plasma frequency and Fermi velocity", "method": {"name": "r²SCAN", "program": "Our DFT code and BoltzTraP2 26.3.1", "known_error": "In our tests on 28 metals, its plasma frequencies missed the measured ones by 13% in the median and were mostly too high, most of all in the magnets Fe and FeSn, at 1.7 and 2.6 times the measured."}, "notes": ["BoltzTraP2 interpolated the bands from 511 irreducible k-points. The sums over the Fermi surface are at 300 K, without spin–orbit coupling. The plasma frequency is Drude's, unscreened. All electrons are taken to have one mean free path λ, which isn't calculated. Correlations that make electrons heavier are left out.", "The remaining notes are on the crystal's structure and ground state.", "Pr is calculated as trivalent, with its 4f electrons held in the core, so their moment and levels are left out. Its PAW file is pslibrary's, regenerated with an added f projector that was set by agreement with VASP."], "values": {"plasma_frequency_eV": 7.54, "rms_fermi_velocity_1e5_m_per_s": 9.65, "resistivity_times_mean_free_path_1e-16_ohm_m2": 8.55}, "structure": {"cell": {"a": 5.088}, "sites": [["Pr", "4a", 0, 0, 0], ["O", "4b", 0.5, 0.5, 0.5]], "relaxed_in": "r²SCAN", "starting_structure": "a calculated one from the Materials Project"}, "ground_state": {"method": "r²SCAN", "program": "our DFT code", "energy_above_hull_meV_per_atom": 56, "magnetic_order_without_4f_moments": "none"}, "notes_on_the_results": {"notes": ["On their own k-mesh, these sums have 0.39 states per eV and atom at the Fermi level."]}, "run_times": {"this_property": ["Our DFT code, r²SCAN single point with band energies, 5 runs (2 atoms, 11×11×11 k-mesh): from 5 s (bands at 84 k-points) to 8 s (bands at 511 k-points) on 4 vCPUs (AMD EPYC), summing to 32 s.", "BoltzTraP2, band interpolation and Boltzmann transport, 3 runs (2 atoms, 4 bands): from 10 s (84 irreducible k-points) to 13 s (511 irreducible k-points) on 4 vCPUs (AMD EPYC), summing to 35 s.", "Together these used 4.5 vCPU-minutes."]}}